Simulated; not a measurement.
{"property": "XPS core-level shifts at a defect", "host": "hafnon, HfSiO₄", "formula": "HfSiO4", "space_group": "I4_1/amd", "defect": "Cu on a site of Hf", "symbol": "Cu_Hf(-3)", "charge": -3, "series": ["Core-level shifts of the host's atoms around a guest on a site of Hf in hafnon, HfSiO₄"], "method": "Every value is calculated by DFT, and not measured, in the plane-wave PAW program VASP 6.6.1. The cell has 180 sites, on a lattice from r²SCAN in our DFT code, with one mean-value k-point, a cutoff of 410 eV, a finer grid for the density than usual and the PAW files Cu, Hf_sv_GW, O and Si_GW. The start is the lowest state of this charge in an earlier search of many sites, shapes and spins, in r²SCAN and HSE06. Its relaxation is in the meta-GGA r²SCAN, as a closed shell. That state's bonds, charges and core levels are used to choose at most three atoms, within 5.5 Å of the defect. On that structure, r²SCAN, the screened hybrid HSE06 and the GGA PBEsol give each one's binding energy as the difference of two total energies (ΔSCF), without and with a whole core hole. Its electron leaves the cell, the valence electrons relax, and the atoms and the other core electrons are held. The hole has no spin, and there is no spin–orbit coupling. Such an energy holds a constant of the PAW file, so only its shift is given, from a reference in the same supercell. Our own code aligns each cell with the perfect one by its far atoms' core levels, and takes out the potential of a charged defect's images, as Kumagai and Oba's point charges (Phys. Rev. B 89, 195205) in the crystal's calculated static permittivity. Bader charges are from critic2, with the smooth valence density summed in the whole density's basins, so they can differ from all-electron ones. The warm-ups start from neutral atoms' density, which in a charged cell draws a harmless warning from VASP's mixer (BRMIX).", "definitions": "A positive shift is to a higher binding energy. It's that between two peaks of one sample, with one Fermi level, in the limit of few defects. A defect that moves the Fermi level also moves all the peaks together, which isn't counted. A charged defect's own potential is counted, with no screening by free carriers or by a nearby defect of the other sign. The initial-state part is from the Kohn–Sham core level in the ground state, and the screening part is the rest, which is negative where the electrons screen the hole better than at the reference. The final state is the one that an SCF with a closed shell reached, and there are no satellites, widths or intensities. Few atoms lie beside a dilute defect, so a shift doesn't show that its peak could be seen. A small v is a vacancy.", "lab_check": "This method missed its lab check, whose mark was a mean miss of 25%. On 36 shifts of a host's atom with one or two known bonds changed, r²SCAN's mean miss was 0.63 eV, or 56% of the measured shifts' mean size (59% in HSE06 and 52% in PBEsol). Of the 34 that were measured at 0.3 eV or more, it gave 33 the right sign and 1 almost no shift, but it gave the smaller shift of Si–H in silicon the wrong sign. All are lines of O, C, Si, Ge or As, so no metal's line was checked, and none was measured at a lone defect in a bulk crystal. They are of the same bond at a surface, at an interface or in a film, where its strain, screening and charge differ. Our shift was too large in 13 of the 14 where our defect was charged (mostly O–H), and too small in 15 of the 22 where it was neutral. On 6 shifts between two forms of a guest, mostly in heavily doped or implanted samples, r²SCAN's mean miss was 2.55 eV (89%), with every sign right. Most of that miss is from two shifts in SiO₂ between forms of opposite charge, which it made about 2.5 times too large.", "known_error": "In our tests in r²SCAN, a cell about twice as large moved 35 shifts at 16 charged defects by a mean 0.02 eV (1.5% of their mean size) and at most 0.08, and 12 shifts at 6 neutral ones by a mean 0.04 eV (6%) and at most 0.15, at a deep defect in silicon. A cutoff of 600 eV with harder PAW files for the light elements moved 20 shifts by a mean 0.01 eV (0.7%). Like atoms' core levels in the perfect cells differ by up to 0.04 eV, and mostly by under 0.01, so a shift of under 0.1 eV means little. Searching 47 defects again, with three times the random moves, found a state that was over 0.1 eV lower at 5 of their 154 stable charges (3%), all in oxides.", "notes": ["Cu's own line isn't given, as this defect is the reference for Cu's other forms in this crystal.", "In our tests on a few gas molecules, the frozen core of this PAW file for Si made Si 2p shifts about 10% larger than all-electron ΔSCF's in PySCF with bonds to F or Cl, and about 20% with bonds to O.", "In our tests on a few gas molecules, this PAW file for Hf, with its frozen core, made Hf 4f shifts from the HfO₂ molecule's line about 0.3 eV (19%) larger than all-electron ΔSCF's in PySCF."], "lines": [{"line": "O 1s", "atom": "O5", "which": "the O whose bonds the defect changes most, or one of several such, which is on or near a site of its own, 2.2 Å from the nearest part of the defect", "neighbours_in_r²SCAN": "1 Si at 1.60 Å, 1 Hf at 2.11 Å and 1 Cu at 2.18 Å", "Bader_charge_in_r²SCAN_e": -1.48, "against": "the line of O in the perfect crystal", "shift_eV": {"r²SCAN": -1.8, "HSE06": -1.85, "PBEsol": -1.72}, "agreement_between_methods": "The three methods agree on the sign. They span 0.13 eV, or 7% of their mean size.", "parts_in_r²SCAN_eV": {"initial_state": -1.72, "screening": -0.08}, "alignment_and_images_included_in_r²SCAN_eV": -0.88, "reference_sites_in_r²SCAN": [{"neighbours": "1 Si at 1.62 Å and 2 Hf at 2.12 to 2.26 Å", "Bader_charge_e": -1.49}]}, {"line": "Si 2p", "atom": "Si11", "which": "of the Si at and around the defect, the one with the largest initial-state shift, which is on or near a site of its own, 3.0 Å from the nearest part of the defect", "neighbours_in_r²SCAN": "4 O at 1.59 to 1.65 Å", "Bader_charge_in_r²SCAN_e": 3.22, "against": "the line of Si in the perfect crystal", "shift_eV": {"r²SCAN": -1.34, "HSE06": -1.38, "PBEsol": -1.3}, "agreement_between_methods": "The three methods agree on the sign. They span 0.08 eV, or 6% of their mean size.", "parts_in_r²SCAN_eV": {"initial_state": -1.33, "screening": -0.01}, "alignment_and_images_included_in_r²SCAN_eV": -0.86, "reference_sites_in_r²SCAN": [{"neighbours": "4 O at 1.62 Å", "Bader_charge_e": 3.21}]}, {"line": "Hf 4f", "atom": "Hf15", "which": "of the Hf at and around the defect, the one with the largest initial-state shift, which is on or near a site of its own, 3.5 Å from the nearest part of the defect", "neighbours_in_r²SCAN": "8 O at 2.00 to 2.37 Å", "Bader_charge_in_r²SCAN_e": 2.73, "against": "the line of Hf in the perfect crystal", "no_value": {"r²SCAN": "With the core hole, the electrons didn't pass our tests of convergence."}}], "structure_in_r²SCAN": {"shape": "One Cu lies on an 8-fold site of Hf, with 8 O at 2.18 to 2.53 Å.", "largest_force_eV_per_Å": 0.03, "triplet_above_the_closed_shell_at_this_structure_and_k_point_eV": 2.97, "nearest_and_most_shifted_atoms": {"columns": "atom, x, y and z (Å from the defect's middle), Bader charge (e), and initial-state shift (eV; Hf 4f, O 1s and Si 2p) from its own site in the perfect crystal, or for one of the defect's own atoms from its reference", "rows": ["Cu1 0.000 0.000 0.000 +0.83 –", "O2 2.146 0.006 0.369 -1.48 -1.72", "O3 -0.013 2.148 -0.359 -1.48 -1.72", "O4 0.005 -2.151 -0.359 -1.48 -1.72", "O5 -2.153 -0.011 0.368 -1.48 -1.72", "O6 1.330 0.004 -2.133 -1.49 -1.74", "O7 -1.339 -0.007 -2.135 -1.49 -1.74", "O8 -0.009 1.331 2.143 -1.49 -1.74", "O9 0.003 -1.337 2.144 -1.49 -1.74", "Si10 -0.004 -0.002 -2.995 +3.22 -1.32", "Si11 -0.003 -0.002 3.004 +3.22 -1.33", "Hf12 3.208 -0.002 -1.455 +2.73 -1.14", "Hf13 -0.004 3.208 1.464 +2.73 -1.14", "Hf14 -3.215 -0.002 -1.455 +2.73 -1.14", "Hf15 -0.004 -3.213 1.464 +2.73 -1.14", "Si16 -0.004 3.289 -1.476 +3.20 -1.10"]}, "primitive_cell_Å": ["3.2906 3.2906 2.9854", "-3.2906 -3.2906 2.9854", "3.2906 -3.2906 -2.9854"], "supercell_matrix": [[3, 1, 1], [-1, 0, 2], [-2, -3, -2]], "nearest_image_Å": 13.7}, "run_times": ["r²SCAN relaxation in VASP, with core levels and a triplet's single point (180 atoms): 1,933 s on 16 vCPUs (AMD EPYC).", "r²SCAN relaxation of the perfect cell in VASP, with core levels (180 atoms): 762 s on 16 vCPUs (AMD EPYC).", "r²SCAN single point in VASP, and its Bader charges in critic2, 2 runs (180 atoms): 694 to 1,958 s each on 16 vCPUs (AMD EPYC, Intel Xeon).", "r²SCAN single points without a core hole and with each, in VASP, from a semilocal warm-up, 4 runs (180 atoms): 661 to 13,009 s each on 16 vCPUs (AMD EPYC).", "HSE06 single point without a core hole, in VASP, from a semilocal warm-up, 2 runs (180 atoms): 1,899 to 2,244 s each on 16 vCPUs (Intel Xeon).", "HSE06 single point with a core hole, in VASP, from a semilocal warm-up, 4 runs (180 atoms): 2,246 to 3,430 s each on 16 vCPUs (AMD EPYC, Intel Xeon).", "PBEsol single points without a core hole and with each, in VASP, from a semilocal warm-up, 3 runs (180 atoms): 235 to 2,241 s each on 16 vCPUs (AMD EPYC).", "PBEsol single point without a core hole, in VASP, from a semilocal warm-up (180 atoms): 253 s on 16 vCPUs (AMD EPYC)."]}